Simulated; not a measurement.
{"formula": "SrRu2P2", "space_group": "I4/mmm", "property": "shifts of the vibrations at Γ with pressure", "method": {"name": "harmonic modes at Γ, from force constants by perturbation theory in r²SCAN, in cells with 2% less and more volume, with the shape and atoms relaxed", "program": "The DFT code, with our own scripts for the modes and their slopes", "known_error": "In our only test on a metal, Sb, the slope was nearly twice the measured one, while in 14 insulators without moments, half of 62 measured slopes, all under 10 cm⁻¹ per GPa, were met within 0.4."}, "notes": ["A Grüneisen parameter is −d ln ν/d ln V, and a slope is that times the frequency over the bulk modulus, both at zero pressure and 0 K.", "In our tests, two codes' Grüneisen parameters differed by up to 0.15 for lines above 170 cm⁻¹, and mostly by up to 0.4 for those from 90 to 150, and none under 90 was compared. For a line near 90 cm⁻¹ that pressure softens fast, they were −5.9 and −4.4.", "In our tests on 20 non-magnetic metals in r²SCAN, 1.5 times the k-points along each axis changed the highest line's Grüneisen parameter by 3% or less in 18, and by 10 and 14% in the other two.", "The k-points can move a metal's low modes far: in our tests a denser mesh raised one by half in one metal, and made a large imaginary one real in another."], "caution": "Some of these results are doubtful; see the notes after them.", "structure": {"cell": {"a": 4.032, "c": 11.32}, "sites": [["Sr", "2a", 0, 0, 0], ["Ru", "4d", 0, 0.5, 0.25], ["P", "4e", 0, 0, 0.3497]], "relaxed_in": "r²SCAN", "starting_structure": "a calculated one from the Materials Project"}, "values": {"highest_mode_slope_cm-1_per_GPa": 3.0, "highest_mode_gruneisen_parameter": 0.64, "least_gruneisen_parameter_of_modes_from_50_cm-1": 0.42, "modes": [{"frequency_cm-1": 93, "symmetry": "Eu", "allowed_in": "infrared", "gruneisen_parameter": 4.0, "slope_cm-1_per_GPa": 4.4, "kinetic_energy_and_motion": "Sr 75%, Ru 21%"}, {"frequency_cm-1": 132, "symmetry": "A2u", "allowed_in": "infrared", "gruneisen_parameter": 3.4, "slope_cm-1_per_GPa": 5.4, "kinetic_energy_and_motion": "Sr 75%, Ru 18%"}, {"frequency_cm-1": 183, "symmetry": "B1g", "allowed_in": "Raman", "gruneisen_parameter": 0.42, "slope_cm-1_per_GPa": 0.9, "kinetic_energy_and_motion": "Ru 100%"}, {"frequency_cm-1": 225, "symmetry": "Eg", "allowed_in": "Raman", "gruneisen_parameter": 0.58, "slope_cm-1_per_GPa": 1.6, "kinetic_energy_and_motion": "Ru 70%, P 30%"}, {"frequency_cm-1": 339, "symmetry": "A2u", "allowed_in": "infrared", "gruneisen_parameter": 0.52, "slope_cm-1_per_GPa": 2.1, "kinetic_energy_and_motion": "P 76%, Ru 24%; stretches Ru–P"}, {"frequency_cm-1": 346, "symmetry": "Eu", "allowed_in": "infrared", "gruneisen_parameter": 0.71, "slope_cm-1_per_GPa": 2.9, "kinetic_energy_and_motion": "P 78%, Ru 22%; stretches Ru–P"}, {"frequency_cm-1": 374, "symmetry": "Eg", "allowed_in": "Raman", "gruneisen_parameter": 0.71, "slope_cm-1_per_GPa": 3.2, "kinetic_energy_and_motion": "P 70%, Ru 30%; stretches Ru–P"}, {"frequency_cm-1": 388, "symmetry": "A1g", "allowed_in": "Raman", "gruneisen_parameter": 0.64, "slope_cm-1_per_GPa": 3.0, "kinetic_energy_and_motion": "P 100%"}], "bulk_modulus_GPa": 83, "percent_change_of_axes_for_1_percent_of_volume": {"a": 0.13, "c": 0.75}}, "ground_state": {"method": "r²SCAN", "program": "dft", "energy_above_hull_meV_per_atom": 0, "magnetic_order": "none"}, "notes_on_the_results": {"notes": ["If it's really a metal, free electrons largely hide the infrared lines.", "A separate calculation of its harmonic spectrum, by frozen waves, found no imaginary mode at its own wavevectors."]}, "run_times": {"this_property": ["r²SCAN relaxation in a fixed cell, 5 runs (5 atoms, 864 k-points): from 11 s (1 step) to 18 s (3 steps) on 4 vCPUs (AMD EPYC), summing to 72 s.", "r²SCAN DFPT Γ-point phonons with their ground state, 3 runs (5 atoms, 864 k-points): 92 to 96 s each on 16 vCPUs (AMD EPYC), summing to 4.7 min.", "Together these used 80 vCPU-minutes."]}}